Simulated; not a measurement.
{"formula": "LiCaSn", "space_group": "P-6m2", "property": "plasma frequency and Fermi velocity", "method": {"name": "r²SCAN", "program": "The DFT code and BoltzTraP2 26.3.1", "known_error": "In our tests on 28 metals, its plasma frequencies missed the measured ones by 13% in the median and were mostly too high, most of all in the magnets Fe and FeSn, at 1.7 and 2.6 times the measured."}, "notes": ["BoltzTraP2 interpolated the bands from 830 irreducible k-points. The sums over the Fermi surface are at 300 K, without spin–orbit coupling. The plasma frequency is Drude's, unscreened. All electrons are taken to have one mean free path λ, which isn't calculated. Correlations that make electrons heavier are left out."], "structure": {"cell": {"a": 4.902, "c": 10.809}, "sites": [["Li", "1a", 0, 0, 0], ["Li", "2h", "1/3", "2/3", 0.303], ["Ca", "1f", "2/3", "1/3", 0.5], ["Ca", "2i", "2/3", "1/3", 0.1672], ["Sn", "1c", "1/3", "2/3", 0], ["Sn", "2g", 0, 0, 0.3538]], "relaxed_in": "r²SCAN", "starting_structure": "a calculated one from the Materials Project"}, "values": {"plasma_frequency_eV": 2.49, "rms_fermi_velocity_1e5_m_per_s": 4.24, "resistivity_times_mean_free_path_1e-16_ohm_m2": 35.6, "lowest_plasma_frequency_eV": 2.26, "highest_plasma_frequency_eV": 2.59, "resistivity_times_mean_free_path_along_best_axis_1e-16_ohm_m2": 31.6, "resistivity_times_mean_free_path_along_worst_axis_1e-16_ohm_m2": 47.5}, "ground_state": {"method": "r²SCAN", "program": "dft", "energy_above_hull_meV_per_atom": 0, "magnetic_order": "none"}, "notes_on_the_results": {"notes": ["The plasma frequency is 2.59 eV in the ab plane and 2.26 along c, with a root mean square of 2.49. On their own k-mesh, these sums have 0.33 states per eV and atom at the Fermi level.", "The resistivity times λ is 31.6 × 10⁻¹⁶ Ω m² in the ab plane and 47.5 along c, with a harmonic mean of 35.6.", "The remaining notes are on the crystal's structure and ground state.", "The crystal's relaxation began in space group P3m1 with 9 atoms in the primitive cell, and ended within 0.03 Å of the higher symmetry of space group P-6m2."]}, "run_times": {"this_property": ["r²SCAN single point with band energies (9 atoms, 243 k-points, bands at 54 k-points): 46 s on 4 vCPUs (AMD EPYC).", "r²SCAN single point with band energies, 6 runs (9 atoms, 243 k-points): from 12 s (bands at 119 k-points) to 26 s (bands at 830 k-points) on 16 vCPUs (AMD EPYC), summing to 2.0 min.", "BoltzTraP2, band interpolation and Boltzmann transport, 4 runs (9 atoms, 7 bands): from 4 s (119 irreducible k-points) to 8 s (830 irreducible k-points) on 4 vCPUs (AMD EPYC), summing to 22 s.", "Together these used 36 vCPU-minutes."]}}